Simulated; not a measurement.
{"formula": "La0.875Sc0.125VO4", "space_group": "I4_1/amd", "property": "random alloy", "of": {"alloy": "La1-xScxVO4", "x": 0.125}, "method": {"name": "r²SCAN on a special quasirandom cell of 96 atoms, at 0 K and without the entropy of mixing; the gap is HSE06's without spin–orbit coupling, self-consistent on one k-point, plus what a dense mesh adds in the end members, and with degenerate band edges averaged", "program": "The DFT code, and icet 4.0 for the arrangement"}, "notes": ["In our tests two codes' mixing energies differed by up to 1.3 meV per atom, which here would be 0.07 eV in the interaction parameter.", "The cell holds only 2 Sc atoms, so it is a rough stand-in for a random alloy, above all for the bowing.", "The distances are means over each shared site's 8 nearest atoms.", "Our list of phases has no other structure of this formula, so none was compared."], "caution": "Some of these results are doubtful; see the notes after them.", "structure": {"origin_choice": 2, "cell": {"a": 7.389, "c": 6.487}, "sites": [[{"La": 0.875, "Sc": 0.125}, "4a", 0, 0.75, 0.125], ["V", "4b", 0, 0.25, 0.375], ["O", "16h", 0, 0.0714, 0.2073]], "relaxed_in": "r²SCAN", "starting_structure": "one between the relaxed LaVO4 and ScVO4, both begun in the structure of LaVO4, which is a calculated one from the Materials Project"}, "values": {"band_gap_eV": 4.48, "band_gap_with_spin_orbit_eV": 4.48, "gap_type": null, "valence_top_at": "Γ", "conduction_bottom_at": "Γ", "bowing_at_this_x_eV": 0.65, "end_members_gaps_in_this_structure_eV": {"LaVO4": 4.58, "ScVO4": 4.16}, "mixing_energy_meV_per_atom": 16.3, "interaction_parameter_eV_per_shared_site": 0.892, "formation_energy_eV_per_atom": -3.252, "density_g_per_cm3": 4.54, "volume_Å3_per_atom": 14.76, "volume_above_vegards_law_percent": 0.1, "mean_nearest_neighbour_distances_Å": {"La–O": 2.51, "Sc–O": 2.31}}, "ground_state": {"method": "r²SCAN", "program": "dft", "energy_above_hull_meV_per_atom": 16}, "notes_on_the_results": {"notes": ["The direct and indirect gaps are too close to tell which is the smaller.", "The structure is the supercell's average, in LaVO4's symmetry, and the atoms lie up to 0.21 Å from its sites. A learned potential took the relaxation's first steps, and DFT finished it.", "The formation energy is relative to double hcp La, hcp Sc (ferromagnetic in r²SCAN, unlike the real metal; the moments lower it by about 40 meV per atom), bcc V and O₂ molecules.", "The LaVO₄ on the hull lies 10 meV per atom below a measured form, which is in space group P2_1/c (COD 2300278)."], "on_the_method": {"known_error": "In our tests on 35 oxides of early transition metals to which it gave over 4 eV, HSE06's gap was always wider than the measured one, mostly an edge of absorption, by 1.0 eV on average."}}, "run_times": {"this_property": ["r²SCAN single point, 6 runs (12 atoms): from 4 s (6×6×6 k-mesh) to 8 s (4×4×4 k-mesh) on 4 vCPUs (AMD EPYC), summing to 38 s.", "r²SCAN relaxation, 2 runs (12 atoms, 6 steps): 5 s (45 k-points) and 10 s (4×4×4 k-mesh) on 4 vCPUs (AMD EPYC).", "r²SCAN relaxation (96 atoms, 2×2×2 k-mesh, 4 steps): 67 s on 16 vCPUs (AMD EPYC).", "r²SCAN single point with band energies, 6 runs (12 atoms): from 5 s (45 k-points, bands at 22 k-points) to 9 s (4×4×4 k-mesh, bands at 50 k-points) on 4 vCPUs (AMD EPYC), summing to 38 s.", "r²SCAN single point with band energies (96 atoms, 1 k-point, bands at 2 k-points): 17 s on 16 vCPUs (AMD EPYC).", "The learned potential PET-OMat, first guess at the structure, which DFT may not use (12 atoms): 11 s on 4 vCPUs (AMD EPYC).", "The learned potential PET-MAD, relaxations of the shaken end members, with the choice of their supercell (96 atoms): 47 s on 4 vCPUs (Intel Xeon).", "HSE06 single point with band energies, 4 runs (12 atoms, bands at 2 k-points): from 11 s (3×3×3 k-mesh) to 19 s (2×2×2 k-mesh) on 16 vCPUs (AMD EPYC), summing to 63 s.", "icet and the learned potential PET-MAD, search for a special quasirandom structure, and its relaxation to start DFT from (96 atoms): 96 s on 4 vCPUs (Intel Xeon).", "r²SCAN+SOC single point with band energies, 2 runs (12 atoms, 2×2×2 k-mesh, bands at 2 k-points): 7 to 12 s each on 4 vCPUs (AMD EPYC).", "HSE06 single point with unfolded bands (96 atoms, 1 k-point, bands at 2 k-points): 17 min on 16 vCPUs (AMD EPYC).", "Together these used 5.4 vCPU-hours.", "Its runs, timed or not, include those on its pure end members."]}}